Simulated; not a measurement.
{"formula": "RhIr3Ga4", "space_group": "P4/mmm", "property": "Mössbauer parameters", "of": {"nucleus": "193Ir"}, "method": {"name": "r²SCAN", "program": "dft", "known_error": "These runs use's own PAW data, which differ from the ground state's."}, "notes": ["Spin–orbit coupling is left out, which can move the gradients at and beside Ir. In our tests it moved some heavy elements' by next to nothing, and Bi's in Bi₂Se₃ by over half."], "caution": "Some of these results are doubtful; see the notes after them.", "values": {"sites": {"Ir1": {"isomer_shift_mm_per_s": -1.23, "quadrupole_splitting_mm_per_s": -0.65, "Vzz_1e21_V_per_m2": -4.21, "asymmetry": 0, "Vzz_axis": "along c"}, "Ir2": {"isomer_shift_mm_per_s": -1.13, "quadrupole_splitting_mm_per_s": 0.11}, "Ir3": {"isomer_shift_mm_per_s": -1.34, "quadrupole_splitting_mm_per_s": 0.05, "Vzz_1e21_V_per_m2": 0.35, "asymmetry": 0, "Vzz_axis": "along c"}}, "mean_isomer_shift_mm_per_s": -1.23}, "structure": {"cell": {"a": 4.279, "c": 6.02}, "sites": [["Rh", "1a", 0, 0, 0], ["Ir", "1b", 0, 0, 0.5], ["Ir", "1c", 0.5, 0.5, 0], ["Ir", "1d", 0.5, 0.5, 0.5], ["Ga", "4i", 0, 0.5, 0.2476]], "relaxed_in": "r²SCAN", "starting_structure": "a calculated one from the Alexandria database"}, "ground_state": {"method": "r²SCAN", "program": "dft", "energy_above_hull_meV_per_atom": 5, "magnetic_order": "none"}, "notes_on_the_results": {"notes": ["The parameters are for atoms at rest. Velocities are for the γ ray of 73 keV. The splitting has the sign of eQVzz, for the ground level's tabulated quadrupole moment Q of +751 mb (Stone, IAEA, INDC(NDS)-0833, 2021). A site's number counts its element's sites in the structure's order.", "At Ir2, a coarser mesh of k-points changes the quadrupole splitting by 0.04 mm/s.", "So its gradient, in 10²¹ V/m², isn't given as a value: Vzz = +0.73 along c and η = 0.", "At Ir3, a coarser mesh of k-points changes the quadrupole splitting by 0.01 mm/s.", "By Löwdin's projections in the DFT code, Ir1's d orbitals hold 8.15 electrons, and dxy + dx²−y² − (dxz + dyz)/2 − dz² is −0.05, with z along the axis of Vzz; Ir2's d orbitals hold 8.17 electrons, and dxy + dx²−y² − (dxz + dyz)/2 − dz² is +0.03, with z along the axis of Vzz; Ir3's d orbitals hold 8.13 electrons, and dxy + dx²−y² − (dxz + dyz)/2 − dz² is +0.02, with z along the axis of Vzz. These counts move charge from anions to cations, so they compare only between sites with like neighbours, and to about 0.03 electron. A positive imbalance makes Vzz more positive, but uneven p orbitals, which aren't counted, often outweigh it.", "The isomer shift is against Ir metal, from the density at the nucleus by a straight line that is fitted to the measured shifts of 7 sites. So few sites make the known error itself unsure, and five of them are complex ions, which we calculated in salts of our own choice."]}, "run_times": {"this_property": ["r²SCAN single point with electric field gradients (8 atoms, 3,528 k-points): 2.8 min on 4 vCPUs (Intel Xeon).", "r²SCAN single point with electric field gradients on a coarser k-mesh as a check (8 atoms, 1,694 k-points): 55 s on 4 vCPUs (Intel Xeon).", "r²SCAN single point (8 atoms, 768 k-points): 21 s on 4 vCPUs (AMD EPYC).", "Together these used 16 vCPU-minutes."]}}